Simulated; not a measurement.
{"formula": "Sr3LaNb3O12", "space_group": "R3", "property": "second-order optical susceptibility", "method": {"name": "r²SCAN perturbation theory to third order, for the electrons at low frequency with the ions held", "program": "The DFT code, with our own scripts for the figures over directions", "known_error": "In our tests on 17 crystals with gaps over 1.5 eV in r²SCAN, a main entry was typically 15% from the one measured with infrared light and at worst 3 times it, in NaNO₂, and small entries were far rougher."}, "notes": ["The response has local fields but no excitons, and keeps r²SCAN's own gap, which is about 3.8 eV on its k-mesh, though a mesh can miss the band edges.", "d is half of χ⁽²⁾, in Voigt's notation with x along a and z along c. Symmetry, and Kleinman's at low frequency, gives the entries that aren't listed, and all change sign in the inverted crystal.", "A powder's d is Kurtz and Perry's root mean square over orientations, which ignores phase matching. The largest d is a size, without its sign.", "Miller's ratio is the powder's d over the cube of the mean linear susceptibility.", "The remaining notes are on the crystal's structure and ground state.", "In a wide-gap oxide of Ti, V, Nb, Ta, Mo or W, the gap in r²SCAN is typically 0 to 15% below the measured edge of absorption, by our tests."], "values": {"powder_d_pm_per_V": 1.79, "largest_d_with_pump_and_harmonic_polarised_alike_pm_per_V": 2.42, "light_polarised_for_that_d": "at θ = 63° from z and φ = 56° from x", "d_pm_per_V": {"d11": 1.67, "d33": -1.65, "d31": -0.97, "d22": 0.39}, "refractive_indices_for_light_polarised": {"across c": 2.185, "along c": 2.003}, "miller_ratio_pm_per_V": 0.041}, "structure": {"cell": {"a": 5.673, "c": 27.304}, "sites": [["Sr", "3a", 0, 0, 0], ["Sr", "3a", 0, 0, 0.145], ["Sr", "3a", 0, 0, 0.4266], ["La", "3a", 0, 0, 0.5721], ["Nb", "3a", 0, 0, 0.287], ["Nb", "3a", 0, 0, 0.7101], ["Nb", "3a", 0, 0, 0.8619], ["O", "9b", 0.0002, 0.4361, 0.5783], ["O", "9b", 0.0019, 0.4358, 0.4064], ["O", "9b", 0.0042, 0.5666, 0.1663], ["O", "9b", 0.1161, 0.7796, 0.3236]], "relaxed_in": "r²SCAN", "starting_structure": "a calculated one from the Materials Project"}, "ground_state": {"method": "r²SCAN", "program": "dft", "energy_above_hull_meV_per_atom": 5, "magnetic_order": "none"}, "run_times": {"this_property": ["r²SCAN DFPT Raman tensors and χ⁽²⁾ with their ground state (19 atoms, 3×3×3 k-mesh, 4×4×4 k-mesh for the density and further k-points of its own for the field's response): 2.5 min on 16 vCPUs (AMD EPYC)."]}}